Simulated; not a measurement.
{"series": "Exchange of allyl in PdCp(allyl) with a co-reactant, in the gas", "what_changes": "the co-reactant", "about": "These values are gathered from the members' own records, and the series may have further members that aren't given here. A pair of members is compared in the methods that have both. The methods disagree on it if two put it in opposite orders, each by more than any stated margin, and it's otherwise too close to tell if one is within that margin. Signs are counted likewise. A percentage is null where the mean size is within the margin. Agreement between methods doesn't show that they're right.", "quantities": [{"quantity": "the reaction's enthalpy at 298 K, in kJ/mol", "methods_and_checks": ["Single points, in Gaussian bases, on PBE0-D3(BJ) structures, with shared vibrational and spin–orbit terms. CCSD(T) is in a triple-zeta basis, with MP2's correction to quadruple zeta. A member may never have been made. The check that follows covers only the members that are marked as within it. On 30 measured exchange enthalpies (nearly all the mean, per ligand, of replacing all of a centre's halides, methyls or hydrides with HF or water), ωB97M-V is off by a mean of 5 kJ/mol (11%), and passes the marks that were set beforehand."], "members": [{"member": "H2, which leaves H on the centre and gives H–allyl", "ωB97M-V": 111.9, "PBE0-D3(BJ)": 119.3, "r²SCAN-D4": 133.7, "ωB97M(2)": 142.4, "CCSD(T)": 133.9}, {"member": "HF, which leaves F on the centre and gives H–allyl", "note": "ωB97M-V's reaction energy is 35 kJ/mol below CCSD(T)'s 162 (both electronic), so the main value is unsure. In ωB97M-V the singlet of PdCpF is only 12 kJ/mol higher, which is too little to be sure of its spin.", "ωB97M-V": 126.5, "PBE0-D3(BJ)": 130.9, "r²SCAN-D4": 121.4, "ωB97M(2)": 156.3, "CCSD(T)": 161.6}, {"member": "NH3, which leaves NH2 on the centre and gives H–allyl", "note": "In ωB97M-V the triplet of PdCp(NH2) is only 14 kJ/mol higher, which is too little to be sure of its spin.", "ωB97M-V": 152.8, "PBE0-D3(BJ)": 153.6, "r²SCAN-D4": 150.7, "ωB97M(2)": 165.5, "CCSD(T)": 157.3}, {"member": "H2O, which leaves OH on the centre and gives H–allyl", "note": "ωB97M-V's reaction energy is 27 kJ/mol below CCSD(T)'s 184 (both electronic), so the main value is unsure. In ωB97M-V the singlet of PdCp(OH) is only 9 kJ/mol higher, which is too little to be sure of its spin.", "ωB97M-V": 155.1, "PBE0-D3(BJ)": 154.5, "r²SCAN-D4": 146.2, "ωB97M(2)": 180.2, "CCSD(T)": 181.9}], "agreement": {"margin": 4.0, "all methods": {"on_each_member's_sign": {"agree": 4, "disagree": 0}, "on_each_pair's_order": {"agree": 3, "disagree": 3}}, "PBE0-D3(BJ) against ωB97M-V": {"on_each_member's_sign": {"agree": 4, "disagree": 0}, "on_each_pair's_order": {"agree": 5, "disagree": 0, "too_close_to_tell": 1}, "mean_difference": 3.0, "mean_absolute_difference_as_percent_of_the_mean_size": 2.4, "mean_absolute_difference_in_changes_between_members_as_percent_of_their_mean_size": 17.7}, "r²SCAN-D4 against ωB97M-V": {"on_each_member's_sign": {"agree": 4, "disagree": 0}, "on_each_pair's_order": {"agree": 4, "disagree": 1, "too_close_to_tell": 1}, "mean_difference": 1.42, "mean_absolute_difference_as_percent_of_the_mean_size": 6.9, "mean_absolute_difference_in_changes_between_members_as_percent_of_their_mean_size": 61.0}, "ωB97M(2) against ωB97M-V": {"on_each_member's_sign": {"agree": 4, "disagree": 0}, "on_each_pair's_order": {"agree": 5, "disagree": 0, "too_close_to_tell": 1}, "mean_difference": 24.5, "mean_absolute_difference_as_percent_of_the_mean_size": 18.0, "mean_absolute_difference_in_changes_between_members_as_percent_of_their_mean_size": 37.3}, "CCSD(T) against ωB97M-V": {"on_each_member's_sign": {"agree": 4, "disagree": 0}, "on_each_pair's_order": {"agree": 4, "disagree": 1, "too_close_to_tell": 1}, "mean_difference": 22.1, "mean_absolute_difference_as_percent_of_the_mean_size": 16.2, "mean_absolute_difference_in_changes_between_members_as_percent_of_their_mean_size": 62.0}}}, {"quantity": "the saddle point's enthalpy over the separate reactants at 298 K, in kJ/mol", "methods_and_checks": ["Single points, in Gaussian bases, on PBE0-D3(BJ) structures, with shared vibrational and spin–orbit terms. CCSD(T) is in a triple-zeta basis, with MP2's correction to quadruple zeta. A member may never have been made. The check that follows covers only the members that are marked as within it. A check on 9 measured activation energies (of β-hydride elimination from alkyls of B, Al and Ga, and of the decay of SiH4, Si2H6 and GeH4) missed its marks, as only 5 gave a saddle in PBE0. With ωB97M-V added for such saddles, 9 of the same cases give one, and ωB97M-V is off by a mean of 10 kJ/mol (6.3%), and most on Si2H6, whose saddle lies under its products. Its changes between like molecules are 83% off, and too few are clear for a verdict. Any complex of the two reactants isn't calculated here. Where a Lewis acid meets a base such as NH3 or H2O, the barrier from their complex can be higher by 100 kJ/mol or more."], "members": [{"member": "H2, which leaves H on the centre and gives H–allyl", "note": "Oxidative addition followed by reductive elimination, a common path on a centre with d electrons to spare, wasn't searched.", "ωB97M-V": 133.4, "PBE0-D3(BJ)": 120.3, "r²SCAN-D4": 116.5, "ωB97M(2)": 145.6, "CCSD(T)": 132.8}, {"member": "HF, which leaves F on the centre and gives H–allyl", "note": "The saddle is a singlet, and leads to products of that spin or to their complex. Reaching the triplet product needs a change of spin, and a saddle in that spin may lie lower. In enthalpy the saddle lies below the separate products, so parting those takes more than this barrier. ωB97M-V's reaction energy is 35 kJ/mol below CCSD(T)'s 162 (both electronic), so the main value is unsure. Its own record has more doubts.", "ωB97M-V": 82.9, "PBE0-D3(BJ)": 76.0, "r²SCAN-D4": 58.3, "ωB97M(2)": 97.5, "CCSD(T)": 104.3}, {"member": "NH3, which leaves NH2 on the centre and gives H–allyl", "note": "In enthalpy the saddle lies below the separate products, so parting those takes more than this barrier. In ωB97M-V the triplet of PdCp(NH2) is only 14 kJ/mol higher, which is too little to be sure of its spin.", "ωB97M-V": 105.7, "PBE0-D3(BJ)": 87.4, "r²SCAN-D4": 76.8, "ωB97M(2)": 109.0, "CCSD(T)": 109.5}, {"member": "H2O, which leaves OH on the centre and gives H–allyl", "note": "The saddle is a singlet, and leads to products of that spin or to their complex. Reaching the triplet product needs a change of spin, and a saddle in that spin may lie lower. In enthalpy the saddle lies below the separate products, so parting those takes more than this barrier. ωB97M-V's reaction energy is 27 kJ/mol below CCSD(T)'s 184 (both electronic), so the main value is unsure. Its own record has more doubts.", "ωB97M-V": 103.7, "PBE0-D3(BJ)": 91.8, "r²SCAN-D4": 75.7, "ωB97M(2)": 110.5, "CCSD(T)": 114.9}], "agreement": {"margin": 4.0, "all methods": {"on_each_member's_sign": {"agree": 4, "disagree": 0}, "on_each_pair's_order": {"agree": 5, "disagree": 0, "too_close_to_tell": 1}}, "PBE0-D3(BJ) against ωB97M-V": {"on_each_member's_sign": {"agree": 4, "disagree": 0}, "on_each_pair's_order": {"agree": 5, "disagree": 0, "too_close_to_tell": 1}, "mean_difference": -12.6, "mean_absolute_difference_as_percent_of_the_mean_size": 11.8, "mean_absolute_difference_in_changes_between_members_as_percent_of_their_mean_size": 23.1}, "r²SCAN-D4 against ωB97M-V": {"on_each_member's_sign": {"agree": 4, "disagree": 0}, "on_each_pair's_order": {"agree": 5, "disagree": 0, "too_close_to_tell": 1}, "mean_difference": -24.6, "mean_absolute_difference_as_percent_of_the_mean_size": 23.1, "mean_absolute_difference_in_changes_between_members_as_percent_of_their_mean_size": 25.7}, "ωB97M(2) against ωB97M-V": {"on_each_member's_sign": {"agree": 4, "disagree": 0}, "on_each_pair's_order": {"agree": 5, "disagree": 0, "too_close_to_tell": 1}, "mean_difference": 9.22, "mean_absolute_difference_as_percent_of_the_mean_size": 8.7, "mean_absolute_difference_in_changes_between_members_as_percent_of_their_mean_size": 25.6}, "CCSD(T) against ωB97M-V": {"on_each_member's_sign": {"agree": 4, "disagree": 0}, "on_each_pair's_order": {"agree": 5, "disagree": 0, "too_close_to_tell": 1}, "mean_difference": 8.95, "mean_absolute_difference_as_percent_of_the_mean_size": 8.7, "mean_absolute_difference_in_changes_between_members_as_percent_of_their_mean_size": 47.8}}}]}